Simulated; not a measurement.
{"formula": "YSc5N6", "space_group": "C2/m", "property": "point defect", "of": {"defect": "C on N's site", "site": ["N", "4i", 0.2582, 0, 0.7446]}, "method": {"name": "HSE06 supercell at one k-point, with the atoms held where r²SCAN left them after a search in PBEsol, and corrected for its size", "program": "VASP 6.6.1, with our DFT code for the band gap and the permittivities, our DFT code for the step to the valence-band top, and pydefect 0.10.1 for the correction", "known_error": "Only two deep acceptors' levels were checked, which were 0.06 and 0.13 eV deeper than measured. Any check of this hybrid's levels against measurement, here or in the notes, used r²SCAN's step from the supercell's highest filled level to the valence-band top. None was repeated with the hybrid's own step, which is used here. That step is calculated in our DFT code, and is taken to be the same in VASP."}, "notes": ["Only the nearest neighbours are listed, so longer bonds may be left out."], "caution": "Some of these results are doubtful; see the notes after them.", "values": {"host_band_gap_eV": 0.95, "stable_charges": null, "transition_levels": [{"charges": "0/-1", "above_valence_band_eV": 0.39, "below_conduction_band_eV": 0.56}]}, "structure": {"cell": {"a": 5.6, "b": 9.701, "c": 5.595, "beta": 109.46}, "sites": [["Y", "2a", 0, 0, 0], ["Sc", "2d", 0, 0.5, 0.5], ["Sc", "4g", 0, 0.3337, 0], ["Sc", "4h", 0, 0.1689, 0.5], ["N", "4i", 0.2582, 0, 0.7446], ["N", "8j", 0.2434, 0.3284, 0.7453]], "relaxed_in": "r²SCAN", "starting_structure": "a calculated one from the Alexandria database"}, "ground_state": {"method": "r²SCAN", "program": "our DFT code", "energy_above_hull_meV_per_atom": 39, "magnetic_order": "none"}, "notes_on_the_results": {"notes": ["Charges from +1 to −1 were calculated, in a supercell of 72 atoms whose images lie 9.7 Å apart. There, at one mean-value k-point, away from Γ, VASP relaxed ten defect structures with PBEsol, and then, with r²SCAN, the best at each charge that the defect held. A relaxation stops, often at its first step in the second functional, once it is predicted to gain under 4 meV more in the first or 8 meV in the second, and that gain is counted. One that runs out of steps may have up to 50 meV left. The size correction (after Kumagai and Oba) uses a static permittivity of 61 to 68 by axis. Of two sites it is on the one that is lowest at a charge of −1, by 0.03 eV in PBEsol. Its other charges were started only there, and on another site its levels may differ.", "VASP then ran HSE06 on two of the defect's structures and on the perfect cell, with the atoms held. Those are the states that were stable in r²SCAN or might become so, and the hybrid hasn't tested any other charge. The valence-band top is the perfect cell's highest level, moved by HSE06's own step from its k-point to the true top, and the gap of 1.0 eV is HSE06's by our DFT code. The step from the perfect cell's highest filled level to the valence-band top is 0.50 eV, by two HSE06 runs in our DFT code on r²SCAN's structures: the perfect supercell at its one k-point, and the crystal's own cell on a k-mesh. Having only one k-point shifts that level, usually downwards through the exact exchange, and counting the step from it cancels that error.", "The level (0/−1) lies 0.39 eV above the valence-band top and 0.56 eV below the conduction-band bottom.", "Counting from the valence-band top, the study from r²SCAN's energies, in the same gap, has (0/−1) at 0.42 eV.", "At a charge of −1, it has 5 Sc at 2.22 to 2.29 Å and 1 Y at 2.36 Å, where N had 5 Sc at 2.22 to 2.31 Å and 1 Y at 2.35 Å. At a charge of 0, with one unpaired electron and 45% of the atoms' spin on one C, it has 5 Sc at 2.27 to 2.34 Å and 1 Y at 2.35 Å, where N had 5 Sc at 2.22 to 2.31 Å and 1 Y at 2.35 Å.", "Not every starting structure settled in the search for a distortion that traps a hole at a charge of −1, so a lower state at a charge of 0 may have been missed.", "With two or more holes, this defect may have a lower structure than the search found, since the atoms around it can then bond or move in more ways than were tried. So the values that this is likeliest to change aren't given, and the others are for the structures that were found.", "The remaining notes are on the crystal's structure and ground state.", "In r²SCAN, a gap as narrow as this crystal's is often half the real one, or less."]}, "run_times": {"this_property": ["Our DFT code, r²SCAN single point (12 atoms, 4×4×4 k-mesh): 7 s on 4 vCPUs (Intel Xeon 6975P-C).", "Our DFT code, HSE06 single point with band energies (12 atoms, 5×5×5 k-mesh, bands at 2 k-points): 1.9 min on 16 vCPUs (Intel Xeon).", "Our DFT code, r²SCAN single point with band energies (12 atoms, 135 k-points, bands at 4 k-points): 12 s on 4 vCPUs (Intel Xeon 6975P-C).", "Our DFT code, r²SCAN DFPT Γ-point phonons, permittivity and Born charges with their ground state (12 atoms, 180 k-points, 8×8×8 k-mesh for the density and further k-points of its own for the field's response): 1.9 min on 16 vCPUs (AMD EPYC).", "pydefect, finite-size charge corrections, 12 runs: 1 to 3 s each on 4 vCPUs (AMD EPYC), summing to 32 s.", "Our DFT code, HSE06 single point of the perfect supercell for the step to the valence-band top (72 atoms, 1 k-point): 68 s on 16 vCPUs (Intel Xeon).", "Our DFT code, HSE06 single point with band edges for the step to the valence-band top (12 atoms, 150 k-points): 1.7 min on 16 vCPUs (Intel Xeon).", "Its runs, timed or not, include those on the perfect crystal, and the semilocal search for the defect's structures."]}}